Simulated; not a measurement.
{"formula": "Sr2ZnSn2OS6", "space_group": "P-42_1m", "property": "the gap in a hybrid whose exact exchange follows the crystal's screening at every distance", "method": {"name": "a range-separated dielectric-dependent hybrid, starting from the crystal as relaxed in r²SCAN", "program": "dft", "run_in": "DD-RSH-CAM with spin–orbit coupling", "in_general": "DD-RSH-CAM (Chen et al., 2018, Phys. Rev. Materials 2, 073803) has full exact exchange at short range, and at long range a share 1/ε∞, by r²SCAN. Elements beyond Ni bring spin–orbit coupling, except beside some lanthanides. Zero-point motion is omitted. On 37 semiconductors without O or Cu, at measured cells, its mean error was 0.16 eV, and plain HSE06's 0.22. Many oxides' gaps are 0.5 to 1 eV too wide. The DFT code gives the permittivity, the screening and the levels. Our own scripts fit the range, and find the band edges, taking levels between the k-mesh's points from a like hybrid of shorter range."}, "notes": ["The DFT code calculated the crystal as relaxed in r²SCAN, with no atom moved, and made its orbitals self-consistent in the dielectric-dependent hybrid DD-RSH-CAM. Here its share of exact exchange falls from 100% at short range to 21.7% at long range, and the rest is PBE's. The share is half way down when two electrons are 0.39 Å apart."], "values": {"band_gap_by_DD-RSH-CAM_in_eV": 3.96, "excess_of_the_least_direct_gap_over_the_band_gap_by_DD-RSH-CAM_in_eV": 0.01, "electronic_permittivity_by_r²SCAN": 4.61, "inverse_range_of_the_screening_in_Å⁻¹": 1.23}, "structure": {"cell": {"a": 9.702, "c": 6.367}, "sites": [["Sr", "4e", 0.1569, 0.6569, 0.4906], ["Zn", "2a", 0, 0, 0], ["Sn", "4e", 0.3669, 0.8669, 0.931], ["O", "2c", 0, 0.5, 0.2094], ["S", "4e", 0.3662, 0.8662, 0.2978], ["S", "8f", 0.0631, 0.1635, 0.2489]], "relaxed_in": "r²SCAN", "starting_structure": "a measured one from the Crystallography Open Database"}, "notes_on_the_results": {"notes": ["The share at long range is the inverse of the electronic permittivity, which by perturbation theory in r²SCAN is 4.61, the mean of the principal values 4.48, 4.48 and 4.88.", "The inverse range, μ = 1.23 Å⁻¹, is fitted to the screening, as calculated at 1378 wavevectors in the random-phase approximation on r²SCAN's bands.", "Band gap in DD-RSH-CAM, with spin–orbit coupling: 3.96 eV, indirect, from M to Γ. The least direct gap is 3.97 eV, at Γ. Without the coupling the band gap is the same. The change that the coupling makes was found on a coarser k-mesh."]}, "run_times": {"this_calculation": ["r²SCAN DFPT permittivity and Born charges with their ground state (24 atoms, 24 k-points, further k-points of its own for the field's response): 31 s on 16 vCPUs (AMD EPYC).", "RPA@r²SCAN dielectric matrix at one q-point with its ground state (24 atoms, 2 k-points, 2,500 empty bands, 100 eV screening cutoff): 1.7 min on 16 vCPUs (AMD EPYC).", "DD-RSH-CAM single point (24 atoms, 16 k-points): 2.0 min on 32 vCPUs (AMD EPYC).", "DD-RSH-CAM single point (24 atoms, 8 k-points): 1.8 min on 16 vCPUs (Intel Xeon).", "r²SCAN+SOC single point with band energies (24 atoms, 12 k-points, with a search for the band edges over many further k-points): 88 s on 16 vCPUs (Intel Xeon).", "DD-RSH-CAM's screened stand-in single point with band energies (24 atoms, 8 k-points, bands at 2 k-points): 2.2 min on 16 vCPUs (AMD EPYC).", "DD-RSH-CAM+SOC single point (24 atoms, 8 k-points): 16 min on 16 vCPUs (AMD EPYC).", "Together these used 7.5 vCPU-hours."]}}